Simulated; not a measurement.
{"formula": "ErPdZn", "space_group": "P-62m", "property": "surface energy and work function", "of": {"face": "(1 0 -1 0)", "termination": "Er, with Pd at 0.44 Å beneath it as cut"}, "method": {"name": "r²SCAN on a slab", "program": "our DFT code", "known_error": "In our r²SCAN tests, work functions were 0.2 eV too low on average and up to 0.7 (37 faces of 16 crystals), and five elements' mean surface energies within 21% of measurement; compounds' are untested."}, "notes": ["The surface stress is rough: in our test on one face of a metal, it went from 0.8 to 1.9 N/m with the mesh and the thickness.", "The cut breaks 14.6 Er–Pd (2.90 Å), 14.6 Er–Zn (3.12 Å) and 7.3 Pd–Zn (2.74 Å) bonds per nm², for the two new faces together.", "The slab is bare and stoichiometric. A learned potential (PET-OMat) chose its cut and starting positions, from which r²SCAN relaxed it. A reconstruction may have been missed, and no other thickness was tried.", "The remaining notes are on the crystal's structure and ground state.", "A real form can lie above another if it is made at high pressure or temperature. DFT can also misrank two forms, as r²SCAN puts rutile above anatase, and hcp Co above bcc.", "Er is calculated as trivalent, with its 4f electrons held in the core, so their moment and levels are left out. Its PAW file is pslibrary's, regenerated with an added f projector that was set by agreement with VASP."], "caution": "The crystal's structure or ground state is in some doubt; see the notes after the results.", "values": {"surface_energy_J_per_m2": 1.49, "work_function_eV": 3.32, "tensile_surface_stress_averaged_over_directions_N_per_m": 0.9, "outer_atoms_move_out_from_slab_middle_A": {"Er": -0.2}}, "structure": {"cell": {"a": 7.196, "c": 3.794}, "sites": [["Er", "3f", 0.4044, 0, 0], ["Pd", "1a", 0, 0, 0], ["Pd", "2d", "1/3", "2/3", 0.5], ["Zn", "3g", 0.7481, 0, 0.5]], "relaxed_in": "r²SCAN", "starting_structure": "a calculated one from the Materials Project", "slab": {"atoms": 27, "thickness_A": 18.7, "surface_cell": {"a": 3.79, "b": 7.2, "gamma": 90.0}}}, "ground_state": {"method": "r²SCAN", "program": "our DFT code", "energy_above_hull_meV_per_atom": 14, "magnetic_order_without_4f_moments": "none"}, "notes_on_the_results": {"notes": ["Another cut of this face gives 1.35 J/m², as the mean of its two sides.", "The remaining notes are on the crystal's structure and ground state.", "The crystal lies 14 meV per atom above another structure of this formula, one built by analogy with a form of ErPtZn, in space group Pnma."]}, "run_times": {"this_property": ["The learned potential PET-OMat, first guess at the structure, which DFT may not use (9 atoms): 10 s on 4 vCPUs (AMD EPYC).", "The learned potential PET-OMat, screening and relaxations of candidate slabs, 3 runs (at most 112 atoms): from 30 s (1 face) to 4.2 min (10 faces) on 16 vCPUs (AMD EPYC), summing to 5.8 min.", "Our DFT code, r²SCAN relaxation in a fixed cell, 5 runs (cell with vacuum): from 28 s (27 atoms, 36 k-points, 4 steps) to 2.5 min (54 atoms, 30 k-points, 5 steps) on 16 vCPUs (AMD EPYC), summing to 6.2 min.", "Our DFT code, r²SCAN single point, 6 runs: from 27 s (27 atoms, 64 k-points, cell with vacuum) to 3.5 min (54 atoms, 60 k-points, cell with vacuum) on 16 vCPUs (AMD EPYC), summing to 8.7 min.", "Our DFT code, r²SCAN single point, 3 runs (9 atoms): from 34 s (1,152 k-points) to 1.9 min (1,320 k-points) on 4 vCPUs (AMD EPYC), summing to 4.3 min.", "Together these used 5.8 vCPU-hours.", "These runs were for 5 cuts of its faces together."]}}